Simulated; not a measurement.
{"formula": "C11H15N3O2", "space_group": "C2/c", "property": "spin–orbit splittings at the band edges", "method": {"name": "r²SCAN with spin–orbit coupling", "program": "dft", "known_error": "In our tests on 11 semiconductors with no atom heavier than tellurium, r²SCAN's split-off energies were typically 5% under the measured ones (in Carrier and Wei, arXiv:cond-mat/0403409), while its gaps are usually too narrow, and its spin splittings have had only one test against measurement (Sakano et al., arXiv:1205.3005)."}, "notes": ["The bands, and so the gap, were made self-consistent with spin–orbit coupling, with no atom moved.", "The crystal has an inversion, which with time reversal keeps every level twofold, so no band's spins are split.", "The remaining notes are on the crystal's structure and ground state.", "In a crystal of molecules, the gap in r²SCAN+rVV10 was typically 35 to 45% narrower than by G₀W₀ in our tests."], "values": {"r²SCAN_gap_without_the_coupling_eV": 2.49, "r²SCAN_gap_with_the_coupling_eV": 2.49, "valence_top_at": "Γ", "conduction_bottom_at": "Γ", "valence_spin_splitting_meV": 0, "valence_spin_splitting_coefficient_α_eV_Å": 0, "conduction_spin_splitting_meV": 0, "conduction_spin_splitting_coefficient_α_eV_Å": 0}, "structure": {"cell": {"a": 18.085, "b": 8.108, "c": 7.123, "beta": 94.2}, "sites": [["C", "4e", 0, 0.0485, 0.25], ["C", "8f", 0.0632, 0.1306, 0.2008], ["C", "8f", 0.063, 0.307, 0.2288], ["C", "8f", 0.1172, 0.0342, 0.1089], ["C", "8f", 0.1201, 0.4229, 0.7301], ["C", "8f", 0.199, 0.3319, 0.2821], ["H", "4e", 0, 0.9141, 0.25], ["H", "8f", 0.072, 0.3859, 0.6387], ["H", "8f", 0.1082, 0.1006, 0.6226], ["H", "8f", 0.1153, 0.3709, 0.8705], ["H", "8f", 0.1707, 0.3751, 0.676], ["H", "8f", 0.1949, 0.2101, 0.345], ["H", "8f", 0.2273, 0.4153, 0.3843], ["H", "8f", 0.2315, 0.3233, 0.1594], ["O", "8f", 0.1662, 0.0854, 0.0144], ["N", "4e", 0, 0.3883, 0.25], ["N", "8f", 0.1253, 0.3982, 0.2337]], "relaxed_in": "r²SCAN+rVV10", "starting_structure": "a measured one from the Crystallography Open Database"}, "ground_state": {"method": "r²SCAN+rVV10", "program": "dft", "energy_above_hull_meV_per_atom": 205, "magnetic_order": "none"}, "notes_on_the_results": {"notes": ["Without the coupling, neither edge is a threefold level that lies clear of the other bands, so no split-off energy is given.", "The remaining notes are on the crystal's structure and ground state.", "Its volume ends 7% smaller than in the measured structure from which it began. The calculation leaves out thermal and zero-point expansion."]}, "run_times": {"this_property": ["r²SCAN single point, 2 runs (62 atoms): 7 s (24 k-points) and 17 s (72 k-points) on 16 vCPUs (Intel Xeon).", "r²SCAN single point with band energies, 2 runs (62 atoms, 24 k-points): 11 s (bands at 15 k-points) and 21 s (bands at 64 k-points) on 16 vCPUs (Intel Xeon).", "r²SCAN+SOC single point with band energies (62 atoms, 24 k-points, with a search for the band edges over many further k-points): 60 s on 16 vCPUs (Intel Xeon).", "Together these used 31 vCPU-minutes."]}}